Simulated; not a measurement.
{"formula": "BaSmFe2O5", "space_group": "P4/mmm", "property": "magnetic ordering temperature, exchange couplings and magnons", "method": {"name": "r²SCAN linear response, with a classical Monte Carlo", "program": "Our DFT code and UppASD 6.0.2"}, "notes": ["The spins are turned slightly, with all the electrons free to relax, and the energy is mapped on E = −Σ J e·e over pairs of unit vectors, so a positive J favours parallel spins.", "The magnons are from linear spin-wave theory without anisotropy.", "The response leaves out the U with which the crystal was relaxed.", "The Curie–Weiss temperature is much rougher than an ordering temperature, and can have the wrong sign where couplings compete.", "A coupling's neighbours are the number of such pairs that an atom of its first site has, on average.", "With the same couplings, quantum spins S would have mean-field and Curie–Weiss temperatures (S + 1)/S times as large as these classical ones.", "The remaining notes are on the crystal's structure and ground state.", "Sm is calculated as trivalent, with its 4f electrons held in the core, so their moment and levels are left out. Its PAW file is pslibrary's, regenerated with an added f projector that was set by agreement with VASP.", "Sm's empty 4f level may really lie below the conduction band, and narrow the gap.", "In our tests on oxides, the gap in r²SCAN with a U missed measured ones by 0.5 eV on average, and was about as often too wide as too narrow.", "r²SCAN+U can choose the wrong magnetic order, or give one to a crystal that really has none."], "caution": "The crystal's structure or ground state is in some doubt; see the notes after the results.", "values": {"neel_temperature_without_4f_moments_K": 539, "mean_field_temperature_without_4f_moments_K": 824, "curie_weiss_temperature_without_4f_moments_K": -162, "model_keeps_the_order": true, "magnon_bandwidth_meV": 138, "fastest_magnon_speed_km_per_s": 26, "mean_spins_with_what_they_induce_μB": {"Fe": 4.29}, "chief_couplings": [{"pair": "Fe–Fe", "distance_Å": 3.49, "neighbours": 1, "spins": "parallel", "J_meV": 78.5}, {"pair": "Fe–Fe", "distance_Å": 3.96, "neighbours": 4, "spins": "opposed", "J_meV": -29.2}, {"pair": "Fe–Fe", "distance_Å": 4.04, "neighbours": 1, "spins": "opposed", "J_meV": -5.5}, {"pair": "Fe–Fe", "distance_Å": 5.6, "neighbours": 4, "spins": "parallel", "J_meV": 1.1}, {"pair": "Fe–Fe", "distance_Å": 7.53, "neighbours": 2, "spins": "opposed", "J_meV": -2.5}]}, "structure": {"cell": {"a": 3.957, "c": 7.528}, "sites": [["Ba", "1a", 0, 0, 0], ["Sm", "1b", 0, 0, 0.5], ["Fe", "2h", 0.5, 0.5, 0.268], ["O", "1c", 0.5, 0.5, 0], ["O", "4i", 0, 0.5, 0.3057]], "relaxed_in": "r²SCAN+U (U = 2.5 eV on Fe)", "starting_structure": "a calculated one from the Open Quantum Materials Database"}, "ground_state": {"method": "r²SCAN+U", "program": "our DFT code", "energy_above_hull_meV_per_atom": 24, "magnetic_order_without_4f_moments": "antiferromagnetic"}, "notes_on_the_results": {"notes": ["In this calculation it is an insulator. The 4f spins of Sm are left out, since those electrons are held in the core. So these results are for the other spins alone. In the real crystal the 4f spins couple to those, which can change the order, its temperature and its magnons, most where the other spins' own couplings are weak.", "All of one atom's couplings add up to: Fe +213 meV. In such a sum each counts as positive where it favours this order. The model fades them out between 7 and 14 Å, and each sum is of the faded ones, though the chief couplings are given whole. In the model, parallel spins lie 127 meV per spin above this order, with the structure held.", "In the model this order is stable against every small turn, so no spiral, canting or other order lies lower.", "The response is on a k-mesh of 147 points, with a smearing of 0.05 eV.", "For Cr, Mn, Fe and Ni, r²SCAN's couplings are usually too strong (judging by Alaei et al., arXiv:2504.15764). Classical spins order too low, which partly hides that in the temperature.", "The remaining notes are on the crystal's structure and ground state.", "The crystal's relaxation began in space group Pmmm with 9 atoms in the primitive cell, and ended within 0.03 Å of the higher symmetry of space group P4/mmm.", "Another structure of this formula, one built by analogy with a form of BaDyFe₂O₅, in space group Pmma, lies 16 meV per atom below the crystal.", "The lowest calculated mixture of competing phases rests on the fitted energy of Fe, with which that metal's compounds are usually off by 0.1 eV for each of its atoms, and seldom by over 0.3. Alloys and other metal-rich compounds of Fe are left out in r²SCAN+U, and one of them might lower the mixture."]}, "run_times": {"this_property": ["Our DFT code, r²SCAN single point (18 atoms, 75 k-points, spin-polarised, light settings): 19 s on 4 vCPUs (AMD EPYC).", "Our DFT code, r²SCAN single point with exchange couplings (18 atoms, 147 k-points, spin-polarised): 3.7 min on 16 vCPUs (Intel Xeon).", "UppASD, classical Heisenberg Monte Carlo temperature scan with the model's ground state and spin waves (4 spins and 364 couplings per cell, supercells of some thousands of spins): 1.9 min on 2 vCPUs (AMD EPYC).", "Together these used 64 vCPU-minutes."]}}